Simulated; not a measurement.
{"formula": "CaF2", "space_group": "P4_2/mnm", "property": "lattice thermal conductivity", "of": {"temperature_K": 300}, "method": {"name": "the phonons' Boltzmann equation with three-phonon, four-phonon and isotope scattering, and wave-like tunnelling between branches, on forces from r²SCAN", "program": "The DFT code, phono3py 4.13 and FourPhonon 1.3, with our own scripts for the force constants", "known_error": "In our test of r²SCAN near 300 K on 44 crystals that are bonded in three dimensions, it lay typically 13% above single crystals' measured values and 50% above polycrystals', and one in ten was off by a factor of 2."}, "notes": ["The conductivity is a mean over directions, for the perfect lattice as it is at 0 K, whether or not that survives to this temperature.", "The force constants were fitted to the forces in 108 randomly displaced supercells, with Born charges found by perturbation theory with r²SCAN.", "The strongest bonds set the cubic forces' share, which says little of a loosely held atom.", "The carriers' medians are weighted by the heat that each mode carries, and that of the free path needn't be the product of the other two. These medians follow whichever modes still carry the heat, so more scattering can raise them.", "Branches are counted from the lowest at each wavevector.", "The phonons' mesh has 2,057 wavevectors, and a listed mode's share of the heat is that of all its equivalent wavevectors together. The modes nearest Γ also stand for the longer waves that the mesh misses, so their shares, and those of the lowest frequencies, depend on the mesh. The four-phonon rates are sampled at random, so the lifetime and share of a mode that is scattered mostly that way can be far off.", "Tunnelling between branches is in the conductivity, and is left out of the shares of the heat and of the medians.", "Wavevectors q are in the reciprocal axes of the conventional cell.", "The remaining notes are on the crystal's structure and ground state.", "The gap of a halide in r²SCAN is typically 25 to 35% too narrow, by our tests."], "values": {"conductivity_W_per_m_K": 7.3, "conductivity_by_axis_W_per_m_K": {"a": 6.2, "b": 6.2, "c": 9.6}, "isotopically_pure_conductivity_W_per_m_K": 7.3, "conductivity_in_100_nm_grains_W_per_m_K": 6.3, "conductivity_by_axis_within_one_100_nm_grain_W_per_m_K": {"a": 5.2, "b": 5.2, "c": 8.3}, "frequency_below_which_heat_is_carried_in_100_nm_grains_cm-1": {"50%": 118, "90%": 261}, "percent_of_heat_by_the_lowest_three_branches_in_100_nm_grains": 40, "lattice_thermal_diffusivity_mm2_per_s": 3.2, "isochoric_heat_capacity_MJ_per_m3_K": 2.29, "heat_carriers": {"median_free_path_nm": 7.5, "median_speed_km_per_s": 3.3, "median_lifetime_ps": 2.2, "percent_of_heat_capacity_that_carries_half_the_heat": 6.9}, "frequency_below_which_heat_is_carried_cm-1": {"50%": 103, "90%": 251}, "percent_of_heat_by_frequency_cm-1": {"0 to 50": 17, "50 to 100": 31, "100 to 150": 19, "150 to 200": 16, "200 to 250": 6, "250 to 300": 6, "over 300": 5}, "percent_of_heat_by_branch": {"1": 21, "2": 17, "3": 7, "4": 13, "5": 7, "6": 6, "7 to 18": 29}, "modes_that_carry_the_most_heat": [{"branch": 1, "at": "q = (1/11, 0, 0)", "equivalent_wavevectors": 4, "frequency_cm-1": 18, "speed_km_per_s": 3.0, "lifetime_ps": 90, "percent_of_heat": 1.9}, {"branch": 4, "at": "q = (1/11, 0, 2/17)", "equivalent_wavevectors": 8, "frequency_cm-1": 86, "speed_km_per_s": 6.8, "lifetime_ps": 9.3, "percent_of_heat": 1.3}, {"branch": 2, "at": "q = (1/11, 0, 1/17)", "equivalent_wavevectors": 8, "frequency_cm-1": 33, "speed_km_per_s": 4.3, "lifetime_ps": 16, "percent_of_heat": 1.1}, {"branch": 4, "at": "q = (1/11, 1/11, 1/17)", "equivalent_wavevectors": 8, "frequency_cm-1": 65, "speed_km_per_s": 6.0, "lifetime_ps": 8.8, "percent_of_heat": 1.1}, {"branch": 2, "at": "q = (1/11, 0, 0)", "equivalent_wavevectors": 4, "frequency_cm-1": 29, "speed_km_per_s": 4.8, "lifetime_ps": 21, "percent_of_heat": 1.1}, {"branch": 1, "at": "q = (2/11, 1/11, 0)", "equivalent_wavevectors": 8, "frequency_cm-1": 34, "speed_km_per_s": 6.0, "lifetime_ps": 9.2, "percent_of_heat": 1.0}, {"branch": 2, "at": "q = (1/11, 1/11, 1/17)", "equivalent_wavevectors": 8, "frequency_cm-1": 38, "speed_km_per_s": 3.9, "lifetime_ps": 19, "percent_of_heat": 1.0}, {"branch": 2, "at": "q = (0, 0, 1/17)", "equivalent_wavevectors": 2, "frequency_cm-1": 17, "speed_km_per_s": 3.1, "lifetime_ps": 95, "percent_of_heat": 1.0}], "heat_capacity_weighted_anharmonic_linewidth_percent_of_frequency": 2.9, "cubic_forces_at_classical_thermal_displacements_percent_of_harmonic": 22, "four_phonon_percent_of_heat_carrying_phonons_scattering": 19, "tunnelling_percent_of_conductivity": 5}, "measured": ["Measured on CaF2 (Fm-3m): thermal conductivity 9.71 W/(m K) (298 K).", "Measured on CaF2 (fluorite, Fm-3m): thermal conductivity 9.7 W/(m K) (300 K).", "Measured on CaF2 (fluorite, Fm-3m): thermal conductivity 9.71 W/(m K).", "Measured on CaF2 (cubic, Fm-3m): thermal conductivity 9.71 W/(m K) (single crystal, 309 K).", "Measured on CaF2 (Fm-3m): thermal conductivity 10.1 W/(m K) (300 K).", "Measured on CaF2 (Fm-3m): thermal conductivity 9.7 W/(m K) (295 K, two-strip method).", "Measured on CaF2 (phase not stated): thermal conductivity 9.7 W/(m K) (298 K, undoped)."], "structure": {"cell": {"a": 5.165, "c": 3.561}, "sites": [["Ca", "2a", 0, 0, 0], ["F", "4f", 0.3075, 0.3075, 0]], "relaxed_in": "r²SCAN", "starting_structure": "a calculated one from the Open Quantum Materials Database"}, "ground_state": {"method": "r²SCAN", "program": "dft", "energy_above_hull_meV_per_atom": 83, "magnetic_order": "none"}, "notes_on_the_results": {"notes": ["The conductivity would be 32% higher without four-phonon scattering, and 4% lower in the relaxation-time approximation.", "Our own correction for the longest sound waves, which phono3py's mesh samples poorly, gives 4% of the conductivity.", "The grains' walls are taken to scatter every phonon. The conductivity in grains includes 0.37 W/(m K) of tunnelling, which was calculated again with the walls' scattering added to the modes' widths. The values by axis within one grain include tunnelling.", "Tunnelling isn't calculated again for the mean values without four-phonon scattering and with one isotope of each element, but is held at 0.36 W/(m K).", "By the fitted force constants, the lowest optical mode at Γ is 39 cm⁻¹, moving the atoms mostly perpendicular to c, with 100% of its kinetic energy on F; and the lowest mode of the waves that double the cell, at A, is 42 cm⁻¹, with 67% of its kinetic energy on F and 33% on Ca. Under 40 cm⁻¹ the fit can be off by tens of cm⁻¹, and can hide a weak instability. A mode can be low because its atoms are heavy, so these shares needn't show which atom is held most loosely.", "A separate calculation of its harmonic spectrum, by frozen waves, found no imaginary mode at its own wavevectors.", "The remaining notes are on the crystal's structure and ground state.", "The crystal's relaxation began in space group Pnnm with 6 atoms in the primitive cell, and ended within 0.03 Å of the higher symmetry of space group P4_2/mnm.", "The crystal lies 83 meV per atom above another structure of this formula, a measured one (COD 2300449) in space group Fm-3m."]}, "run_times": {"this_property": ["Drawing of randomly displaced supercells: 1 s on 4 vCPUs (AMD EPYC).", "r²SCAN single point, 112 runs: from 5 s (18 atoms, 2×2×2 k-mesh) to 18 s (30 atoms, 16 k-points) on 4 vCPUs (AMD EPYC), summing to 18 min.", "r²SCAN DFPT permittivity and Born charges with their ground state (6 atoms, 120 k-points, further k-points of its own for the field's response): 16 s on 4 vCPUs (AMD EPYC).", "phono3py and FourPhonon, phonon Boltzmann transport with three-phonon scattering and randomly sampled four-phonon processes, after a fit of force constants to given forces (6 atoms, 2,057 three-phonon q-points): 3.8 min on 16 vCPUs (AMD EPYC).", "Together these used 2.2 vCPU-hours."]}}